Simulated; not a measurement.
{"formula": "CaFeO3", "space_group": "Pnma", "property": "surface energy and work function", "of": {"face": "(0 0 1)", "termination": "2 O, with O at 0.80 Å beneath it as cut"}, "method": {"name": "r²SCAN on a slab", "program": "dft", "known_error": "In our r²SCAN tests on four faces of Fe and Ni, work functions were 0.25 to 1.0 eV too low, and Fe's mean surface energy matched measurement; other magnets' are untested."}, "notes": ["The slab was started in the crystal's magnetic order, and no other was tried at the face.", "The surface stress is rough: in our test on one face of a metal, it went from 0.8 to 1.9 N/m with the mesh and the thickness.", "The moments are sizes, for each element's outermost atoms, however deep those lie. Each is within a sphere whose radius is about 0.4 of its atom's shortest bond, so a change in that bond at the face changes the value by that alone.", "The cut breaks 15.1 Ca–O (2.35 to 2.56 Å) and 10.0 Fe–O (1.91 Å) bonds per nm², besides 5.0 Ca–O (2.96 Å) contacts, for the two new faces together.", "The slab's atoms weren't shaken in DFT, so any distortion that orders the orbitals at the face may have been missed. In our tests with a U on six faces whose ions have a choice of orbitals, shaking lowered two surface energies, by 12 and 23%.", "The slab is bare and stoichiometric. A learned potential (PET-OMat) chose its cut and starting positions, from which r²SCAN relaxed it. A reconstruction may have been missed, and no other thickness was tried.", "The remaining notes are on the crystal's structure and ground state.", "The measured crystal that matches it was made under high pressure, and may be only metastable at normal pressure.", "A non-collinear magnetic order, of which none was calculated, may be lower.", "Without a U, r²SCAN can turn an insulating oxide or halide with moments into a metal.", "r²SCAN can give a metal moments that are too large, or that the real one lacks, and can choose the wrong order."], "caution": "Some of these results are doubtful; see the notes after them.", "structure": {"cell": {"a": 5.323, "b": 7.482, "c": 5.287}, "sites": [["Ca", "4c", 0.0361, 0.25, 0.4933], ["Fe", "4a", 0, 0, 0], ["O", "4c", 0.4895, 0.25, 0.564], ["O", "8d", 0.2153, 0.5335, 0.7152]], "relaxed_in": "r²SCAN", "starting_structure": "a measured one from the Crystallography Open Database", "slab": {"atoms": 40, "thickness_A": 10.6, "surface_cell": {"a": 5.32, "b": 7.48, "gamma": 90.0}}}, "values": {"surface_energy_J_per_m2": 1.05, "work_function_eV": 5.71, "tensile_surface_stress_averaged_over_directions_N_per_m": 1.6, "outer_atoms_move_out_from_slab_middle_A": {"O": -0.17}, "moment_within_spheres_of_topmost_atoms_μB": {"Fe": 2.86}, "their_moment_within_spheres_in_the_crystal_μB": {"Fe": 3.15}}, "ground_state": {"method": "r²SCAN", "program": "dft", "energy_above_hull_meV_per_atom": 0, "magnetic_order": "ferromagnetic", "kind_of_order_is_decided_in_this_method": false}, "notes_on_the_results": {"notes": ["In r²SCAN+U (U = 2.5 eV on Fe) the crystal is a metal. Here it's relaxed and cut without the U, which our slabs keep only for closed shells, or for magnets with a clear gap. The slab's d or f electrons may still have settled in other orbitals than the crystal's, which isn't checked directly.", "The remaining notes are on the crystal's structure and ground state.", "Learned potentials relaxed some other structures of this formula and put them higher, and DFT didn't calculate them, so one may still be lower.", "The magnetic order is undecided, since the lowest states are too close to rank with confidence."]}, "run_times": {"this_property": ["The learned potential PET-OMat, first guess at the structure, which DFT may not use (20 atoms): 9 s on 4 vCPUs (AMD EPYC).", "The learned potential PET-OMat, screening and relaxations of candidate slabs, 5 runs: from 87 s to 2.9 min (both of those: at most 96 atoms, 1 face) on 16 vCPUs, summing to 11 min.", "r²SCAN relaxation in a fixed cell (40 atoms, 35 k-points, spin-polarised, cell with vacuum, 6 steps): 72 s on 16 vCPUs (AMD EPYC 9R45).", "r²SCAN single point, 4 runs (spin-polarised): from 1.9 min (20 atoms, 1,144 k-points) to 6.2 min (40 atoms, 88 k-points, cell with vacuum) on 4 vCPUs, summing to 13 min.", "r²SCAN relaxation in a fixed cell, 2 runs (40 atoms, spin-polarised, cell with vacuum, 6 steps): 1.9 min (35 k-points) and 1.9 min (49 k-points) on 16 vCPUs (AMD EPYC).", "r²SCAN single point, 2 runs (40 atoms, spin-polarised, cell with vacuum): 2.1 min (88 k-points) and 2.3 min (121 k-points) on 16 vCPUs (AMD EPYC).", "Together these used 6.2 vCPU-hours.", "These runs were for 3 cuts of its faces together."]}}